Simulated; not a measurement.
{"formula": "BaLaAuSe3", "space_group": "P2_1/m", "property": "Bader charges", "method": {"name": "r²SCAN+rVV10, with Bader's analysis of the density", "program": "our DFT code", "known_error": "In our tests on over 100 crystals, our DFT code's and VASP's mean charges of an element differed by 0.01 e in the median, and by about 0.3 e at most, in perchlorates, where our DFT code's match a calculation with all the electrons."}, "notes": ["Sites are numbered by element in the order of the structure's list, and are given only where an element's atoms differ by 0.05 e or more.", "A Bader charge is not an oxidation state: in a salt it's usually smaller, and in an alloy it also counts how the atoms share the space.", "Our own script averages the atoms' charges, and gives any maximum of the density on a bond between two like atoms of a non-metal or metalloid to those atoms.", "The values leave out spin–orbit coupling."], "caution": "The crystal's structure or ground state is in some doubt; see the notes after the results.", "values": {"mean_charges_e": {"Ba": 1.46, "La": 1.83, "Au": -0.14, "Se": -1.05}, "charges_of_unlike_sites_e": {"Se1": -1.1, "Se2": -1.3, "Se3": -0.74}, "mean_basin_volumes_Å3": {"Ba": 27.3, "La": 21.5, "Au": 23.3, "Se": 34.9}}, "structure": {"cell": {"a": 8.911, "b": 4.311, "c": 9.505, "beta": 103.9}, "sites": [["Ba", "2e", 0.1906, 0.25, 0.2392], ["La", "2e", 0.6766, 0.25, 0.1695], ["Au", "2e", 0.0979, 0.25, 0.5861], ["Se", "2e", 0.0978, 0.25, 0.8657], ["Se", "2e", 0.5628, 0.25, 0.8409], ["Se", "2e", 0.7598, 0.25, 0.4901]], "relaxed_in": "r²SCAN+rVV10", "starting_structure": "a calculated one from the Alexandria database"}, "ground_state": {"method": "r²SCAN+rVV10", "program": "our DFT code", "energy_above_hull_meV_per_atom": 53, "magnetic_order": "none"}, "notes_on_the_results": {"notes": ["The remaining notes are on the crystal's structure and ground state.", "Another structure of this formula, one built by analogy with a form of BaGdAuSe₃, in space group Cmcm, lies 44 meV per atom below the crystal.", "At its size, the gap in r²SCAN+rVV10 is typically 20 to 40% too narrow, by our tests, and can be under half the real one."]}, "run_times": {"this_property": ["Our DFT code, r²SCAN+rVV10 single point with Bader charges (12 atoms, 100 k-points): 16 s on 16 vCPUs (AMD EPYC)."]}}